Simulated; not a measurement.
{"formula": "Ag2NiF6", "space_group": "P4_2/mnm", "property": "electric field gradients and quadrupole couplings", "method": {"name": "r²SCAN+U (U = 2.4 eV on Ni)", "program": "our DFT code", "known_error": "In our tests on 74 crystals, none a known magnet or with a U, 83 quadrupole couplings lay typically 10% from the measured ones, but small ones can be far off, and in four salts with nearly degenerate d orbitals Fe's Mössbauer splittings were mostly 1.6 to 3 times too large."}, "notes": ["The gradients are for atoms at rest. Vzz is the tensor's principal value of largest size. A coupling is the size of eQVzz/h, for the isotope's tabulated quadrupole moment Q (Stone, IAEA, INDC(NDS)-0833, 2021). A site's number counts its element's sites in the structure's order.", "The gradient at Ni is less sure than the known error says. In our repeats of gradients over 0.3 × 10²¹ V/m² that passed our other checks, our DFT code's and VASP's sizes differed by over a quarter at 17 of 48 sites of Ni and 12 of 44 of Ir, against 4% of all others.", "The gradients are those of the magnetic state, whose order, uneven filling of the orbitals or slight distortion can give a site a gradient or an asymmetry that the structure's symmetry forbids. Where it makes a site's atoms differ, the largest is given. An NQR line leaves out the hyperfine field of that order, which would split it.", "The remaining notes are on the crystal's structure and ground state.", "r²SCAN+U can choose the wrong magnetic order, or give one to a crystal that really has none."], "caution": "Some of these results are doubtful; see the notes after them.", "values": {"sites": {"Ag": {"Vzz_1e21_V_per_m2": 20.4, "asymmetry": 0.18}, "Ni": {"Vzz_1e21_V_per_m2": -5.35, "asymmetry": 0.25, "Vzz_axis": "at right angles to c (towards a neighbouring F)", "isotope": "61Ni", "quadrupole_coupling_size_MHz": 21.0, "highest_NQR_line_MHz": 10.6}, "F1": {"Vzz_1e21_V_per_m2": -10.1, "asymmetry": 0.93}, "F2": {"Vzz_1e21_V_per_m2": 11.7, "asymmetry": 0.88}}}, "structure": {"cell": {"a": 4.803, "c": 10.381}, "sites": [["Ag", "4e", 0, 0, 0.3365], ["Ni", "2a", 0, 0, 0], ["F", "4f", 0.2819, 0.2819, 0], ["F", "8j", 0.3067, 0.3067, 0.3503]], "relaxed_in": "r²SCAN+U (U = 2.4 eV on Ni)", "starting_structure": "a calculated one from the Alexandria database"}, "ground_state": {"method": "r²SCAN+U", "program": "our DFT code", "energy_above_hull_meV_per_atom": 50, "magnetic_order": "ferrimagnetic", "kind_of_order_is_decided_in_this_method": false}, "notes_on_the_results": {"notes": ["By Löwdin's projections, Ni's d orbitals hold 8.15 electrons, and dxy + dx²−y² − (dxz + dyz)/2 − dz² is −0.01, with z along the axis of Vzz. These counts move charge from anions to cations, so they compare only between sites with like neighbours, and to about 0.03 electron. A positive imbalance makes Vzz more positive, but uneven p orbitals, which aren't counted, often outweigh it.", "At Ag, F1 and F2, a coarser mesh of k-points may change the gradient by up to a quarter, or by 0.04 × 10²¹ V/m² where it is small.", "Where the asymmetry is near 1, Vzz's sign and axis say little.", "The remaining notes are on the crystal's structure and ground state.", "The electrons with a U may settle in several states, and this is the lowest that a search found in this cell.", "The crystal comes out as a metal with its U, which suits insulators: a U favours moments, and an order of charges or orbitals that would open a gap can be missed."]}, "run_times": {"this_property": ["Our DFT code, r²SCAN+U single point with electric field gradients, 2 runs (18 atoms, spin-polarised): 25 s (384 k-points) and 43 s (768 k-points) on 16 vCPUs (AMD EPYC).", "Our DFT code, r²SCAN+U single point (18 atoms, 384 k-points, spin-polarised): 25 s on 16 vCPUs (AMD EPYC).", "Together these used 25 vCPU-minutes."]}}